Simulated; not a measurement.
{"formula": "Ag4ZrS4", "space_group": "I-42m", "property": "electronic permittivity and Born charges", "method": {"name": "HSE06 perturbation theory, with the ions held, on the structure from r²SCAN", "program": "dft", "known_error": "In our tests of HSE06 on 19 crystals without moments, the electronic permittivity was typically 2% from the measured one, and at worst 35% too low."}, "notes": ["The indices and the reflectance, at normal incidence, hold well below the gap and above the vibrations, and the polarisability is by Clausius and Mossotti's relation. A single permittivity is a mean over directions, and the single index and the reflectance follow from the mean electronic permittivity. The principal indices are listed lowest first, and the birefringence is their spread.", "Tensors have x along a and y in the plane of a and b, and a Born tensor is that of the atom at its site's listed position, with a row for each direction of the field. An element's sites are numbered in the structure's order.", "The structure's stability wasn't tested in HSE06.", "The remaining notes are on the crystal's structure and ground state.", "r²SCAN puts Cu's and Ag's filled d levels too high, so such a compound's gap is typically 0.6 to 1.1 eV too narrow, and can close."], "values": {"electronic_permittivity": 5.76, "refractive_index": 2.4, "principal_refractive_indices": [2.34, 2.428, 2.428], "birefringence": 0.088, "reflectance_below_the_gap": 0.169, "electronic_polarisability_Å3_per_formula_unit": 30.5, "electronic_permittivity_tensor": [[5.9, 0, 0], [0, 5.9, 0], [0, 0, 5.48]], "born_charges_e": [{"site": "Ag1", "mean": 0.71, "tensor": [[0.78, 0, 0], [0, 0.6, 0], [0, 0, 0.75]]}, {"site": "Ag2", "mean": 1.11, "tensor": [[1.13, -0.2, 0], [-0.2, 1.13, 0], [0, 0, 1.08]]}, {"site": "Zr", "mean": 2.95, "tensor": [[3.07, 0, 0], [0, 3.07, 0], [0, 0, 2.73]]}, {"site": "S", "mean": -1.65, "tensor": [[-1.68, -0.56, -0.6], [-0.56, -1.68, -0.6], [-0.51, -0.51, -1.6]]}]}, "structure": {"cell": {"a": 6.127, "c": 11.105}, "sites": [["Ag", "4c", 0, 0.5, 0], ["Ag", "4e", 0, 0, 0.2829], ["Zr", "2a", 0, 0, 0], ["S", "8i", 0.2294, 0.2294, 0.1262]], "relaxed_in": "r²SCAN", "starting_structure": "a calculated one from the Alexandria database"}, "ground_state": {"method": "r²SCAN", "program": "dft", "energy_above_hull_meV_per_atom": 51, "magnetic_order": "none"}, "run_times": {"this_property": ["HSE06 single point (9 atoms, 3×3×3 k-mesh): 17 s on 16 vCPUs (Intel Xeon).", "HSE06 DFPT permittivity and Born charges with their ground state (9 atoms, 3×3×3 k-mesh, further k-points of its own for the field's response): 98 s on 16 vCPUs (Intel Xeon).", "Together these used 31 vCPU-minutes."]}}